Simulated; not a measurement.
{"formula": "C10H16Li4N2O10", "space_group": "P-1", "property": "Seebeck coefficient against doping and temperature", "of": {"carriers": "electrons"}, "method": {"name": "Boltzmann equation at a constant relaxation time, on HSE06's bands with spin–orbit coupling, as our own script fitted them to its levels and r²SCAN's", "program": "The DFT code and BoltzTraP2 26.3.1", "known_error": "In our only tests with gaps over 1 eV in r²SCAN, on three oxides and TiCoSb, whose gaps reach 2.2 eV, it fell short of all 14 measured coefficients, typically by a third. Our checks add no k-points between the lines that a note describes, so a value can occasionally be off by several times what they show, above all where many bands cross near an edge, as in a supercell."}, "notes": ["Each mass is that of one parabolic band with as many electrons and the same conductivity or Seebeck coefficient.", "While one sign of carrier conducts, the coefficient depends on how the relaxation time changes with energy, and not on its length. The second set of values has scattering in proportion to the density of states, which in doped crystals missed measurements by more, nearly always falling short, and sometimes had the wrong sign.", "The highest power factor is sought among the dopings of 10¹⁷ to 10²¹ per cm³ that give the coefficient the carriers' own sign, and leave the Fermi level within 0.5 eV of the gap.", "Doping only moves the Fermi level in the static crystal's bands, which is crude at 10²¹ per cm³. Phonon drag and polarons are left out, and whether the crystal can be so doped or so heated isn't calculated.", "The remaining notes are on the crystal's structure and ground state.", "The gap in r²SCAN+rVV10 is typically 20 to 30% too narrow, by our tests."], "caution": "Some of these results are doubtful; see the notes after them.", "structure": {"cell": {"a": 5.383, "b": 8.376, "c": 8.357, "alpha": 90.74, "beta": 92.82, "gamma": 111.86}, "sites": [["Li", "2i", 0.0876, 0.3043, 0.408], ["Li", "2i", 0.1112, 0.9143, 0.3583], ["C", "2i", 0.0388, 0.0968, 0.01], ["C", "2i", 0.0261, 0.4267, 0.736], ["C", "2i", 0.1561, 0.3676, 0.877], ["C", "2i", 0.3362, 0.0141, 0.7065], ["C", "2i", 0.379, 0.1716, 0.8142], ["O", "2i", 0.0522, 0.6709, 0.389], ["O", "2i", 0.0016, 0.5682, 0.7533], ["O", "2i", 0.1125, 0.9443, 0.6292], ["O", "2i", 0.4563, 0.3236, 0.4282], ["O", "2i", 0.4692, 0.0328, 0.3025], ["N", "2i", 0.1322, 0.1875, 0.8618], ["H", "2i", -0.0658, 0.6124, 0.014], ["H", "2i", 0.1346, 0.8744, 0.9577], ["H", "2i", 0.1932, 0.1468, 0.1088], ["H", "2i", 0.3661, 0.4571, 0.8886], ["H", "2i", 0.4866, 0.2817, 0.7425], ["H", "2i", 0.6164, 0.3759, 0.4978], ["H", "2i", 0.4847, 0.2243, 0.3794], ["H", "2i", 0.5146, 0.1733, 0.9178]], "relaxed_in": "r²SCAN+rVV10", "starting_structure": "a measured one from the Crystallography Open Database"}, "values": {"net_doping_per_cm3": [1e+18, 1e+19, 1e+20, 1e+21], "seebeck_coefficient_microvolt_per_K": {"300 K": [-754, -555, -356, -149], "600 K": [-770, -572, -372, -165], "900 K": [-785, -587, -388, -183]}, "seebeck_coefficient_with_scattering_by_density_of_states_microvolt_per_K": {"300 K": [-773, -575, -375, -168], "600 K": [-784, -585, -386, -178], "900 K": [-795, -596, -397, -193]}, "seebeck_coefficient_by_axis_microvolt_per_K": {"best conducting": {"300 K": [-757, -558, -359, -151], "600 K": [-769, -570, -371, -163], "900 K": [-779, -580, -381, -175]}, "second": {"300 K": [-724, -526, -327, -125], "600 K": [-773, -574, -376, -177], "900 K": [-818, -619, -421, -225]}, "third": {"300 K": [-747, -548, -349, -141], "600 K": [-794, -595, -396, -198], "900 K": [-852, -653, -456, -265]}}, "conductivity_over_relaxation_time_1e18_per_ohm_m_s": {"300 K": [0.0031, 0.031, 0.31, 2.9], "600 K": [0.0022, 0.022, 0.22, 2.0], "900 K": [0.0017, 0.017, 0.17, 1.5]}, "conductivity_over_relaxation_time_by_axis_1e18_per_ohm_m_s": {"best conducting": {"300 K": [0.0082, 0.082, 0.82, 7.7], "600 K": [0.006, 0.06, 0.6, 5.4], "900 K": [0.0045, 0.045, 0.44, 4.0]}, "second": {"300 K": [0.00069, 0.0069, 0.068, 0.55], "600 K": [0.00044, 0.0044, 0.044, 0.39], "900 K": [0.00036, 0.0036, 0.036, 0.33]}, "third": {"300 K": [0.00037, 0.0037, 0.037, 0.32], "600 K": [0.00028, 0.0028, 0.027, 0.25], "900 K": [0.00026, 0.0026, 0.026, 0.25]}}, "fermi_level_above_the_conduction_band_bottom_eV": {"300 K": [-0.18, -0.12, -0.06, 0.0], "600 K": [-0.4, -0.28, -0.16, -0.03], "900 K": [-0.62, -0.45, -0.27, -0.08]}, "conductivity_mass_in_electron_masses": {"300 K": [9.1, 9.1, 9.2, 9.8], "600 K": [13, 13, 13, 14], "900 K": [17, 17, 17, 18]}, "seebeck_mass_in_electron_masses": {"300 K": [7.5, 7.5, 7.4, 6.0], "600 K": [4.3, 4.3, 4.2, 3.5], "900 K": [3.2, 3.2, 3.1, 2.8]}, "highest_power_factor_over_relaxation_time_1e10_W_per_m_K2_s": {"300 K": 6.9, "600 K": 5.8, "900 K": 5.2}, "doping_at_that_power_factor_per_cm3": {"300 K": 6e+20, "600 K": 7e+20, "900 K": 8e+20}, "seebeck_coefficient_at_that_power_factor_microvolt_per_K": {"300 K": -192, "600 K": -201, "900 K": -201}, "gap_of_these_bands_eV": 6.09}, "ground_state": {"method": "r²SCAN+rVV10", "program": "dft", "energy_above_hull_meV_per_atom": 122, "magnetic_order": "none"}, "notes_on_the_results": {"notes": ["The electrons are so heavy that they may hop rather than move in bands, which the calculation assumes.", "The bands are r²SCAN's, corrected by a fit to HSE06's own levels at 37 k-points. Near the edges the fit misses a point that is left out of it by about 1 meV, on average.", "The bands have a gap of 6.09 eV, against a gap of 4.87 eV in r²SCAN with spin–orbit coupling.", "Within 0.3 eV of their bottom, the conduction bands have minima at the zone-boundary point k = (0, 0.5, −0.5) (one valley) and at the zone-boundary point k = (0, 0.5, 0) (one valley, 0.19 eV higher). Here k is in the reciprocal axes of the conventional cell. Valleys with a barrier of under 15 meV between them count as one. Where two bands cross, the interpolation can make the crossing look like a valley.", "The sums count the calculated bands' states within 1.2 eV of the band edges, with BoltzTraP2's limit on the Fermi function's argument (fd._FD_XMAX) set to 60. For the second set, our script finds the mean squared velocity at each energy in bins of 0.005 meV, on up to eight randomly shifted k-meshes.", "BoltzTraP2 interpolated the bands from 345 k-points that symmetry leaves distinct, and misses further points near the edges by about 1 meV. The crystal's lattice planes lie up to 8.3 Å apart, so each k-point near a band edge was put on a line of 12 across the zone, at right angles to those planes. As a check, the sums were repeated with lines of half as many, and with a Fourier series that is smoother from one line to the next, each time with other random shifts. That changes the given tables of Seebeck coefficients and conductivities by 3% or less, with a coefficient's size taken as at least 86 μV/K and at most 500.", "The values without an axis are for grains of all orientations side by side. In so low a symmetry the axes are the conductivity's principal ones, which are found anew at each doping and temperature. It can conduct under 5% as well along the third as it does at best, so the coefficient there is of little use.", "The remaining notes are on the crystal's structure and ground state.", "The crystal's relaxation moved far from the starting structure.", "Its volume ends 8% smaller than in the measured structure from which it began."]}, "run_times": {"this_property": ["r²SCAN single point, 2 runs (42 atoms): 8 s (32 k-points) and 16 s (126 k-points) on 16 vCPUs (AMD EPYC).", "r²SCAN single point with band energies, 2 runs (42 atoms, 32 k-points): 10 s (bands at 59 k-points) and 17 s (bands at 132 k-points) on 16 vCPUs (AMD EPYC).", "r²SCAN+SOC single point with band energies, 4 runs (42 atoms, 32 k-points): from 19 s (bands at 7 k-points) to 55 s (bands at 64 k-points) on 16 vCPUs (AMD EPYC), summing to 2.2 min.", "Gaussian-process model of a hybrid's correction to the bands, 3 runs: 1 s each on 4 vCPUs (Intel Xeon), summing to 3 s.", "HSE06+SOC single point with band energies, 2 runs (42 atoms, 12 k-points, light settings): 2.3 min (bands at 12 k-points) and 2.9 min (bands at 18 k-points) on 16 vCPUs.", "r²SCAN+SOC single point with band energies, 3 runs (42 atoms, 32 k-points, bands at 91 k-points): 59 s to 2.1 min each on 16 vCPUs (Intel Xeon), summing to 4.2 min.", "BoltzTraP2, band interpolation and Boltzmann transport, 3 runs (42 atoms, 11 bands): from 16 s (174 irreducible k-points) to 23 s (345 irreducible k-points) on 4 vCPUs (AMD EPYC), summing to 58 s.", "BoltzTraP2, band interpolation and search for valleys (42 atoms, 11 bands, 78 irreducible k-points): 2 s on 4 vCPUs (AMD EPYC).", "Together these used 3.4 vCPU-hours."]}}